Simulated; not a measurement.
{"formula": "La6BiP2S3", "space_group": "C2/m", "property": "relaxed structure and formation energy", "method": {"name": "r²SCAN+rVV10", "program": "dft"}, "notes": ["A learned potential took the relaxation's first steps, and DFT finished it. No distortion of lower symmetry was looked for, except any that an order of spins or orbitals brings, so the crystal may be unstable against one.", "The values with spin–orbit coupling rest on a further run, with no atom moved. All the others leave it out.", "The hull is built from a list of measured and predicted phases of these elements, in the same method. Most of those were relaxed by a learned potential and then loosely by DFT, which in a few left the potential's cell as it was.", "Without spin–orbit coupling, which lowers free atoms of Tl, Pb, Bi and Po, the cohesive energy is too high.", "The states at the Fermi level are averaged over about 0.1 eV.", "A label such as La1 counts that element's sites, in the structure's order.", "Our list of phases has no other structure of this formula, so none was compared."], "values": {"formation_energy_eV_per_atom": -2.044, "energy_above_hull_meV_per_atom": 55, "cohesive_energy_eV_per_atom": 5.73, "band_gap_eV": 0.0, "states_at_fermi_level_per_eV_per_atom": 0.37, "unenhanced_sommerfeld_coefficient_mJ_per_K2_per_mol_of_atoms": 0.87, "density_g_per_cm3": 5.96, "volume_Å3_per_atom": 27.86, "magnetic_order": "none", "formation_energy_with_spin_orbit_eV_per_atom": -2.044, "band_gap_with_spin_orbit_eV": 0.0, "states_at_fermi_level_with_spin_orbit_per_eV_per_atom": 0.37, "dimensions_of_bonding": 3, "is_polar": false, "nearest_neighbours_Å": {"La–S": 2.92, "La–P": 2.97, "La–Bi": 3.15}, "neighbours": {"La1": "3 P (1 at 2.97 and 2 at 3.00 Å) and 3 S (2 at 3.06 and 1 at 3.07 Å) [LaP₃S₃ octahedron]", "La2": "3 S (1 at 2.93 and 2 at 3.08 Å), 2 P at 2.99 Å and 1 Bi at 3.16 Å", "La3": "3 S (2 at 2.92 and 1 at 3.05 Å), 1 P at 3.01 Å, 2 Bi at 3.15 Å and 1 La at 3.96 Å [LaS₃P, with angles of 92, 93, 95 and 174°]", "Bi": "6 La (4 at 3.15 and 2 at 3.16 Å) [octahedron, angles 86 to 94°]", "P": "6 La at 2.97 to 3.01 Å", "S1": "6 La (4 at 2.92 and 2 at 3.07 Å)", "S2": "6 La at 2.93 to 3.08 Å"}, "lowest_mixture_of_other_formulas": [{"formula": "La3PS2", "space_group": "Immm", "share_of_atoms": 0.5, "formation_energy_eV_per_atom": -2.296, "structure_is_from": "Alexandria"}, {"formula": "La2PS", "space_group": "R-3m", "share_of_atoms": 0.333, "formation_energy_eV_per_atom": -2.199, "structure_is_by_analogy": true}, {"formula": "LaBi", "space_group": "Fm-3m", "share_of_atoms": 0.167, "formation_energy_eV_per_atom": -1.305, "structure_is_from": "the Materials Project"}], "energy_above_that_mixture_meV_per_atom": 55}, "structure": {"cell": {"a": 18.623, "b": 4.285, "c": 8.584, "beta": 102.59}, "sites": [["La", "4i", 0.1686, 0, 0.5799], ["La", "4i", 0.174, 0, 0.095], ["La", "4i", 0.4972, 0, 0.729], ["Bi", "2a", 0, 0, 0], ["P", "4i", 0.3319, 0, 0.6646], ["S", "2c", 0, 0, 0.5], ["S", "4i", 0.3354, 0, 0.1672]], "relaxed_in": "r²SCAN+rVV10", "before_relaxation": {"source": "a calculated one from the Alexandria database", "space_group": "C2/m", "cell": {"a": 18.676, "b": 4.296, "c": 8.604, "beta": 102.68}, "sites": [["La", "4i", 0.1688, 0, 0.5794], ["La", "4i", 0.1746, 0, 0.0959], ["La", "4i", 0.4971, 0, 0.7277], ["Bi", "2a", 0, 0, 0], ["P", "4i", 0.3318, 0, 0.6646], ["S", "2c", 0, 0, 0.5], ["S", "4i", 0.3354, 0, 0.1676]]}}, "notes_on_the_results": {"notes": ["Through its 3 P and 3 S, La1 shares edges with 12 La, and corners with 6 La (La–P/S–La 175 to 180°). Through its 2 P and 3 S, La2 shares edges with 8 La, and corners with 9 La (La–P/S–La 94 to 178°). Through its 1 P and 3 S, La3 shares edges with 5 La, and corners with 10 La (La–S/P–La 94 to 180°). That count leaves out Bi.", "The formation energy is relative to double hcp La, rhombohedral Bi, black P (measured enthalpies usually start from red P or else from white P, which lies higher) and orthorhombic S₈.", "No lower state came from starting with parallel spins."], "on_the_method": {"known_error": "On compounds with a large volume per atom in our tests, it missed measured formation enthalpies by 0.06 eV per atom and volumes by 1.7% on average. Its competing phases and elements may have used any of our builds. Put on one zero, their energies agreed within 0.13 meV per atom in nine of ten, but about one magnetic run in fifty ended in another state."}}, "run_times": {"relaxation_and_ground_state": ["The learned potential PET-MAD, first guess at the structure, which DFT may not use (12 atoms): 13 s on 4 vCPUs (AMD EPYC).", "r²SCAN+rVV10 single point (12 atoms, 36 k-points, spin-polarised): 21 s on 4 vCPUs (AMD EPYC).", "r²SCAN+rVV10 single point, 4 runs (12 atoms): from 7 s (108 k-points, light settings) to 17 s (288 k-points) on 16 vCPUs (AMD EPYC), summing to 47 s.", "r²SCAN+rVV10 relaxation (12 atoms, 135 k-points, 4 steps): 14 s on 16 vCPUs (AMD EPYC).", "r²SCAN+rVV10 single point with band energies (12 atoms, 162 k-points, bands at 204 k-points): 19 s on 16 vCPUs (AMD EPYC).", "r²SCAN+rVV10 single point with density of states (12 atoms, 80 k-points, 640-point k-mesh for the density of states): 17 s on 16 vCPUs (AMD EPYC).", "r²SCAN+rVV10+SOC single point with density of states (12 atoms, 80 k-points, 640-point k-mesh for the density of states): 72 s on 16 vCPUs (AMD EPYC).", "Together these used 47 vCPU-minutes."]}}